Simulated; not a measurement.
{"formula": "Sc2Hf2O7", "space_group": "C2/m", "property": "refractive index and optical absorption", "method": {"name": "r²SCAN by independent particles, moved to HSE06's gap, without excitons, local fields, phonons or spin–orbit coupling", "program": "dft", "known_error": "In our tests on 54 crystals with direct gaps over 1.2 eV, it missed the refractive index measured below the gap by 3% on average, while Abbe numbers were about a quarter too high, and absorption near the edge was often only half the measured."}, "notes": ["The onsets share the error of HSE06's gap. In our tests on 19 crystals other than halides to which it gave over 6 eV, HSE06 missed the measured gap, mostly an edge of absorption, by 0.65 eV on average, and was usually too narrow.", "The remaining notes are on the crystal's structure and ground state.", "The gap in r²SCAN is typically 20 to 30% too narrow, by our tests."], "structure": {"cell": {"a": 6.655, "b": 8.94, "c": 5.448, "beta": 100.46}, "sites": [["Sc", "4g", 0, 0.3106, 0], ["Hf", "4i", 0.2584, 0, 0.3964], ["O", "2c", 0, 0, 0.5], ["O", "4i", 0.443, 0, 0.7411], ["O", "8j", 0.2284, 0.1831, 0.1952]], "relaxed_in": "r²SCAN", "starting_structure": "a calculated one from the Alexandria database"}, "values": {"refractive_index_at_long_wavelengths": 1.89, "electronic_permittivity": 3.57, "refractive_index_at_589_nm": 1.92, "refractive_index_at_589_nm_by_polarisation": {"nearly perpendicular to the ab plane": 1.9, "along b": 1.91, "at 5° from a": 1.95}, "birefringence_at_long_wavelengths": 0.048, "birefringence_at_589_nm": 0.051, "abbe_number": 42, "onset_of_direct_absorption_at_1_per_μm_eV": 6.25, "onset_above_band_gap_eV": 0.18, "onset_of_direct_absorption_at_10_per_μm_eV": 6.47, "direct_absorption_at_589_nm_per_μm": 0, "efficiency_of_an_ideal_solar_cell_0.5_μm_thick_by_direct_absorption_percent": 0.0}, "ground_state": {"method": "r²SCAN", "program": "dft", "energy_above_hull_meV_per_atom": 169, "magnetic_order": "none"}, "notes_on_the_results": {"notes": ["Every transition is moved up by 1.05 eV, which makes the least direct gap 6.17 eV, as in HSE06. The band gap in HSE06 is 6.07 eV, and without phonons nothing is absorbed between the two.", "The transition across r²SCAN's least direct gap, at Γ, is forbidden or nearly so: its Kane energy 2|p|²/m is under 0.01 eV. The first transition at that point whose mean Kane energy is 1 eV or more lies 0.59 eV higher.", "Some polarisation reaches 1 per μm at 6.19 eV, and at 6.36 eV all of them do, a spread of 0.17 eV. The first polarisation lies along b and the last at 26° from c, 90° apart.", "Up to 13 eV, the mean ε₂, smoothed, has a peak of 6.3 at 9.9 eV."]}, "run_times": {"this_property": ["HSE06 single point with band energies (11 atoms, 36 k-points, bands at 9 k-points): 16 s on 16 vCPUs (AMD EPYC).", "r²SCAN single point with independent-particle optics, 2 runs (11 atoms, 5×5×5 k-mesh): 18 s (1 k-point for the optics, 42 empty bands) and 5.2 min (55 empty bands) on 4 vCPUs (AMD EPYC).", "Together these used 26 vCPU-minutes."]}}